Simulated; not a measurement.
{"formula": "BeP2O6", "space_group": "P2_1/c", "property": "orbital make-up of the electronic states", "method": {"name": "r²SCAN, with Löwdin's projections of the states", "program": "our DFT code", "known_error": "In our tests on 61 crystals, our DFT code and VASP agreed within 0.05 eV on a centre and 1 point on a share nine times in ten, but another choice of orbitals often changes a share by 10 to 60% of itself, and typically moves a centre by 0.1 eV, or by 0.3 for an early metal's d and 0.7 for a metal's p."}, "notes": ["Our DFT code projects the states on free atoms' orbitals, made orthogonal by Löwdin's method, and our own script averages over energy, so counts and shares are approximate.", "A shell's centre is the mean energy of the middle 80% of its filled states, over all its element's atoms, and its marks are the means around their 10% and 90% points. Its count includes its share of the bonds, so a formally empty shell has one too.", "What a shell has below the lowest energy that is counted, as in the 2s bands of N, O and F, is left out, so its count can be short.", "Energies are from the valence-band top, and states are counted down to −12 eV. A shell may have gaps between its marks, so its centre is a mean and needn't be a level. Weight in a distant band can pull a mark far out, and the centre too.", "The shares of the highest filled and the lowest empty state are means over any states that are degenerate with them. Those within 0.3 eV can differ, since a flatter band nearby can outweigh that state.", "The remaining notes are on the crystal's structure and ground state.", "The gap in r²SCAN is typically 20 to 30% too narrow, by our tests."], "caution": "Some of these results are doubtful; see the notes after them.", "structure": {"cell": {"a": 4.858, "b": 12.877, "c": 7.263, "beta": 113.15}, "sites": [["Be", "4e", 0.1371, 0.0668, 0.2629], ["P", "4e", 0.467, 0.65, 0.4198], ["P", "4e", 0.4798, 0.6314, 0.8301], ["O", "4e", 0.2238, 0.5717, 0.3399], ["O", "4e", 0.2396, 0.5522, 0.7671], ["O", "4e", 0.2447, 0.1139, 0.4871], ["O", "4e", 0.2687, 0.1381, 0.1325], ["O", "4e", 0.3229, 0.7377, 0.8508], ["O", "4e", 0.4095, 0.1564, 0.8435]], "relaxed_in": "r²SCAN", "starting_structure": "a measured one from the Crystallography Open Database"}, "values": {"filled_shells": {"P 3p": {"electrons_per_atom": 1.1, "centre_eV": -5.67, "lower_mark_eV": -9.7, "upper_mark_eV": -1.9}, "O 2p": {"electrons_per_atom": 5.0, "centre_eV": -2.86, "lower_mark_eV": -7.3, "upper_mark_eV": -0.4}}, "shares_within_0.3_eV_of_the_valence_band_top_percent": {"O 2p": 97, "P 3p": 1, "the rest": 2}, "shares_within_0.3_eV_of_the_conduction_band_bottom_percent": {"O 2p": 6, "P 3p": 2, "the rest": 92}, "shares_of_the_highest_filled_state_percent": {"O 2p": 98, "the rest": 2}, "shares_of_the_lowest_empty_state_percent": {"O 2p": 5, "P 3p": 1, "the rest": 94}}, "ground_state": {"method": "r²SCAN", "program": "our DFT code", "energy_above_hull_meV_per_atom": 0, "magnetic_order": "none"}, "notes_on_the_results": {"notes": ["The rest of the states lies in shells that aren't named, such as most elements' outer s, or in no orbital, as between the atoms. At the conduction-band bottom it is so large that the named shells are a poor description."]}, "run_times": {"this_property": ["Our DFT code, r²SCAN single point with density of states (36 atoms, 72 k-points, 540-point k-mesh for the density of states): 65 s on 16 vCPUs (AMD EPYC)."]}}